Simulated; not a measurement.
{"formula": "ScPS", "space_group": "P4/nmm", "property": "Bader charges", "method": {"name": "r²SCAN, with Bader's analysis of the density", "program": "our DFT code", "known_error": "In our tests on over 100 crystals, our DFT code's and VASP's mean charges of an element differed by 0.01 e in the median, and by about 0.3 e at most, in perchlorates, where our DFT code's match a calculation with all the electrons."}, "notes": ["A Bader charge is not an oxidation state: in a salt it's usually smaller, and in an alloy it also counts how the atoms share the space.", "Our own script averages the atoms' charges, and gives any maximum of the density on a bond between two like atoms of a non-metal or metalloid to those atoms.", "Electrons between the atoms, as in an electride, count as an atom's unless the density has a maximum there."], "structure": {"origin_choice": 2, "cell": {"a": 3.517, "c": 8.074}, "sites": [["Sc", "2c", 0.25, 0.25, 0.2785], ["P", "2a", 0.75, 0.25, 0], ["S", "2c", 0.25, 0.25, 0.6254]], "relaxed_in": "r²SCAN", "starting_structure": "a calculated one from the Alexandria database"}, "values": {"mean_charges_e": {"Sc": 1.78, "P": -0.54, "S": -1.23}, "mean_basin_volumes_Å3": {"Sc": 9.8, "P": 18.1, "S": 22.0}}, "ground_state": {"method": "r²SCAN", "program": "our DFT code", "energy_above_hull_meV_per_atom": 45, "magnetic_order": "none"}, "notes_on_the_results": {"notes": ["The remaining notes are on the crystal's structure and ground state.", "Another structure of this formula, one built by analogy with a form of YPS, in space group Cmce, lies 14 meV per atom below the crystal."]}, "run_times": {"this_property": ["Our DFT code, r²SCAN single point with Bader charges (6 atoms, 864 k-points): 10 s on 4 vCPUs (AMD EPYC)."]}}